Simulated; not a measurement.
{"formula": "VPtSi", "space_group": "Pnma", "property": "band gap and magnetic moments under pressure", "method": {"name": "r²SCAN, from cells of slightly less and more volume with the shape and atoms relaxed, at 0 K", "program": "dft", "known_error": "In our tests of r²SCAN on nine mostly stiff crystals without moments, the gap's dE/d ln V was on average 1.0 eV from the measured one and its dE/dP 7 meV per GPa, though a soft crystal's error per GPa can be many times that, and those tests say nothing of a magnet's slopes."}, "notes": ["The slopes leave out spin–orbit coupling, which can change them.", "The remaining notes are on the crystal's structure and ground state.", "r²SCAN can choose the wrong magnetic order, or give one to a crystal that really has none."], "caution": "Some of these results are doubtful; see the notes after them.", "values": {"gap_slope_with_pressure_meV_per_GPa": -4.1, "gap_slope_with_log_volume_eV": 0.74, "least_direct_gap_slope_with_log_volume_eV": -1.24, "log_moment_slope_with_log_volume": 1.31, "hydrostatic_bulk_modulus_GPa": 181}, "structure": {"cell": {"a": 6.209, "b": 3.852, "c": 7.227}, "sites": [["V", "4c", 0.0284, 0.25, 0.1745], ["Pt", "4c", 0.1513, 0.25, 0.5651], ["Si", "4c", 0.2595, 0.25, 0.8768]], "relaxed_in": "r²SCAN", "starting_structure": "a calculated one from the Alexandria database"}, "ground_state": {"method": "r²SCAN", "program": "dft", "energy_above_hull_meV_per_atom": 0, "band_gap_eV": 0.09, "band_gap_with_spin_orbit_eV": 0.1, "magnetic_order": "antiferromagnetic"}, "notes_on_the_results": {"notes": ["With 1% less and more volume (steps of 0.01 in ln V), and the shape and atoms relaxed, in the same magnetic order, the pressure changes by +1.85 and −1.77 GPa, which is a bulk modulus of 181 GPa. Each 1% of volume changes a by 0.44%, b by 0.32% and c by 0.25%.", "The r²SCAN gap changes by −8 meV when squeezed and by +7 meV when stretched, so dE/d ln V is 0.74 eV and dE/dP is −4.1 meV per GPa.", "The least direct gap changes by +12 meV when squeezed and by −13 meV when stretched, so its dE/d ln V is −1.24 eV and its dE/dP is 6.9 meV per GPa.", "The integral of the spin density's size, which is 0.83 μB per atom, changes by −1.32% when squeezed and by +1.30% when stretched, so d ln m/d ln V is 1.31.", "A slope of under 1 eV in the volume is within the method's error, so even its sign is unsure.", "The remaining notes are on the crystal's structure and ground state.", "Calculated moments can open a gap as narrow as this crystal's in one that is really a metal, as r²SCAN's do in TaSe₂, though a real gap may also be wider."]}, "run_times": {"this_property": ["r²SCAN relaxation in a fixed cell, 6 runs (12 atoms, 224 k-points, spin-polarised): from 14 s (2 steps) to 61 s (4 steps) on 16 vCPUs, summing to 2.8 min.", "r²SCAN single point with band energies, 3 runs (12 atoms, 224 k-points, spin-polarised): from 26 s to 83 s (both of those: bands at 159 k-points) on 16 vCPUs, summing to 2.8 min.", "Together these used 89 vCPU-minutes."]}}